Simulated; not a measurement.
{"formula": "AgNpCl6", "space_group": "C2/m", "property": "refractive index and optical absorption", "method": {"name": "r²SCAN+rVV10 by independent particles, moved to HSE06's gap, without excitons, local fields, phonons or spin–orbit coupling", "program": "dft", "known_error": "We have no test on magnets, and in our tests on 54 other crystals with direct gaps over 1.2 eV, it missed the refractive index measured below the gap by 3% on average."}, "notes": ["Spin–orbit coupling, which is left out, splits a partly filled f shell, and may change the gap and this spectrum markedly.", "The onsets share the error of HSE06's gap. We have no test on such magnets, and in our tests on four magnetic dioxides of actinides HSE06 missed the measured gap by 0.3 eV on average.", "The remaining notes are on the crystal's structure and ground state.", "A partly filled 5f shell has several states in r²SCAN, and a calculation can end in one that is up to 0.1 eV per atom above the lowest, with another gap and another ranking of the magnetic orders.", "The ground state's moments on neptunium are the spins alone, without the orbital moments that spin–orbit coupling brings. The real moments on neptunium, and their order, may be quite different, or they may vanish.", "r²SCAN puts the filled 5f levels of neptunium too high and the empty ones too low, so the real gap may be much wider than r²SCAN's, as it was by 1.5 to 2 eV in our tests of three dioxides.", "r²SCAN+rVV10 can choose the wrong magnetic order, or give one to a crystal that really has none."], "caution": "Some of these results are doubtful; see the notes after them.", "structure": {"cell": {"a": 6.456, "b": 11.005, "c": 6.388, "beta": 110.15}, "sites": [["Ag", "2a", 0, 0, 0], ["Np", "2d", 0, 0.5, 0.5], ["Cl", "4i", 0.2577, 0, 0.7334], ["Cl", "8j", 0.2352, 0.3333, 0.7452]], "relaxed_in": "r²SCAN+rVV10", "starting_structure": "a calculated one from the Alexandria database"}, "values": {"refractive_index_at_long_wavelengths": 2.5, "electronic_permittivity": 6.24, "refractive_index_at_589_nm": 1.94, "refractive_index_at_589_nm_by_polarisation": {"at 33° from a": 1.95, "at 53° from c": 2.15, "along b": 2.28}, "birefringence_at_long_wavelengths": 0.669, "birefringence_at_589_nm": 0.331, "abbe_number": null, "onset_of_direct_absorption_at_1_per_μm_eV": 0.63, "onset_above_band_gap_eV": 0.14, "onset_of_direct_absorption_at_10_per_μm_eV": 1.71, "direct_absorption_at_589_nm_per_μm": 22, "efficiency_of_an_ideal_solar_cell_0.5_μm_thick_by_direct_absorption_percent": 12.8}, "ground_state": {"method": "r²SCAN+rVV10", "program": "dft", "energy_above_hull_meV_per_atom": 17, "magnetic_order": "ferrimagnetic"}, "notes_on_the_results": {"notes": ["Every transition is moved up by 0.13 eV, which makes the least direct gap 0.58 eV, as in HSE06. The band gap in HSE06 is 0.50 eV, and without a phonon or the flip of a spin nothing is absorbed between the two.", "The transition across r²SCAN+rVV10's least direct gap is weak: its Kane energy 2|p|²/m is 0.07 eV, as a mean over polarisations. The first transition at that point whose mean Kane energy is 1 eV or more lies 1.19 eV higher.", "Some polarisation reaches 1 per μm at 0.61 eV, and at 1.28 eV all of them do, a spread of 0.67 eV. The first polarisation lies at 53° from c and the last at 44° from c, 77° apart.", "Up to 8 eV, the mean ε₂, smoothed by 0.1 eV, has 5 peaks, of which the lowest in energy and the most prominent are 3.2 at 0.8 eV, 5.6 at 1.8 eV, 2.7 at 3.0 eV and 2.6 at 5.3 eV.", "Light of 589 nm lies above the direct gap, so the index there is the real part of a complex one, which we haven't tested and which can change fast with the wavelength. The mean index rises by 0.6191 from 656 to 486 nm, for an Abbe number of 1.5, which doesn't count, since the crystal absorbs at or near those wavelengths.", "Sunlight (AM1.5G) offers 66.8 mA/cm² above the band gap of 0.50 eV, of which a film 500 nm thick on a mirror, with no reflection at its front, absorbs 59.0 by direct transitions. With only the radiative loss of a perfect absorber with that gap, a film's efficiency would be 12.8%.", "In a magnet one shift for all transitions is crude, and those within an ion's own shell, which colour many such crystals, are missing. Its magnetic order, with its orbitals, has less symmetry than the given structure, and so adds to any difference between polarisations. Domains, or warmth, would average that part out. Local fields would lower the index and the absorption most for light polarised perpendicular to its layers. In our tests on four layered semiconductors, that index less the one within the layers was 0.2 to 0.6 too high, so a large birefringence may be half the real one, and a small one many times too small or of the wrong sign. With Np, spin–orbit coupling could lower the edge by anything from almost nothing to about 1.2 eV, and no value from this spectrum is corrected for that. If p, d or f levels of Np form a band edge, spin–orbit coupling mixes them, which can brighten a weak or forbidden transition, though not one that parity forbids, and can shrink the spread between polarisations. r²SCAN+rVV10 misplaces the f levels of Np, so the transitions from or to them are unreliable.", "Where absorption is strong near so narrow a direct gap, a small error in that gap changes the index greatly, even at long wavelengths. So the index, the permittivity and any birefringence may be far off.", "The remaining notes are on the crystal's structure and ground state.", "Another structure of this formula, one from OQMD in space group R-3, lies 11 meV per atom below the crystal.", "Its opposed Np moments are equal, as in an antiferromagnet, and it counts as ferrimagnetic only because the cell that was calculated lacks the symmetry that relates their sites in the structure that is given.", "In its magnetic order, a distortion shifts atoms by up to 0.02 Å, which is averaged out in the structure that is given."]}, "run_times": {"this_property": ["HSE06 single point with band energies, with its SCF unconverged, 2 runs (16 atoms, 18 k-points, bands at 6 k-points, spin-polarised): 65 s to 3.1 min each on 16 vCPUs.", "PBEsol+U single point, with its SCF unconverged (16 atoms, 8 k-points, spin-polarised): 98 s on 4 vCPUs (Intel Xeon).", "PBEsol+U single point, 2 runs (16 atoms, 8 k-points, spin-polarised): 28 s to 6.1 min each on 4 vCPUs (Intel Xeon).", "PBEsol+U search for the lowest filling of the orbitals (16 atoms, 8 k-points, spin-polarised, light settings): 5.1 min on 4 vCPUs (Intel Xeon).", "HSE06 single point with band energies, 2 runs (16 atoms, 18 k-points, spin-polarised): 9.7 min (bands at 6 k-points) and 9.7 min (bands at 1 k-point) on 16 vCPUs (Intel Xeon).", "r²SCAN+rVV10 single point with independent-particle optics, 2 runs (16 atoms, 100 k-points, spin-polarised): 6.4 min (1 k-point for the optics, 45 empty bands) and 32 min (101 empty bands, k·p interpolation between the k-points) on 16 vCPUs (Intel Xeon).", "Together these used 17 vCPU-hours."]}}